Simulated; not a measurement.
{"formula": "CsTl2ScF6", "space_group": "P2_1/c", "property": "relaxed structure and formation energy", "method": {"name": "r²SCAN", "program": "our DFT code", "known_error": "On oxides and halides in our tests, it missed measured formation enthalpies by 0.07 eV per atom and volumes by 1% on average. Its competing phases and elements may have used any of our builds. Put on one zero, their energies agreed within 0.13 meV per atom in nine of ten, but about one magnetic run in fifty ended in another state."}, "notes": ["A learned potential took the relaxation's first steps, and DFT finished it. No distortion of lower symmetry was looked for, except any that an order of spins or orbitals brings, so the crystal may be unstable against one.", "The values with spin–orbit coupling rest on a further run, with no atom moved. All the others leave it out. In our tests on six compounds, our DFT code and VASP differed by 0.01 eV per atom on average in the coupling's effect on the formation energy.", "The hull is built from a list of measured and predicted phases of these elements, in the same method. Most of those were relaxed by a learned potential and then loosely by DFT, which in a few left the potential's cell as it was.", "In our tests the cohesive energies of 22 transition metals missed by 0.4 eV per atom on average, and a compound carries its elements' errors in proportion.", "Without spin–orbit coupling, which lowers free atoms of Tl, Pb, Bi and Po, the cohesive energy is too high.", "A label such as F1 counts that element's sites, in the structure's order.", "The formation energy is relative to bcc Cs, hcp Tl, hcp Sc (ferromagnetic in r²SCAN, unlike the real metal; the moments lower that metal by about 40 meV per Sc atom) and F₂ molecules.", "Our list of phases has no other structure of this formula, so none was compared.", "The gap of a halide in r²SCAN is typically 25 to 35% too narrow, by our tests.", "With spin–orbit coupling a gap in r²SCAN is usually too narrow, so it needn't be nearer the real one than the gap without."], "values": {"formation_energy_eV_per_atom": -3.086, "energy_above_hull_meV_per_atom": 21, "cohesive_energy_eV_per_atom": 4.5, "band_gap_eV": 4.7, "gap_is_direct": true, "least_direct_gap_eV": 4.7, "density_g_per_cm3": 5.69, "volume_Å3_per_atom": 20.44, "magnetic_order": "none", "formation_energy_with_spin_orbit_eV_per_atom": -3.048, "band_gap_with_spin_orbit_eV": 4.51, "least_direct_gap_with_spin_orbit_eV": 4.51, "dimensions_of_bonding": 3, "is_polar": false, "nearest_neighbours_Å": {"Sc–F": 2.02, "Tl–F": 2.68, "Cs–F": 2.9}, "neighbours": {"Cs": "6 F (2 at 2.90, 2 at 2.98 and 2 at 3.09 Å)", "Tl": "6 F at 2.68 to 2.92 Å", "Sc": "6 F (4 at 2.02 and 2 at 2.03 Å) [ScF₆ octahedron, angles 87 to 93°]", "F1": "1 Sc at 2.03 Å, 2 Tl at 2.68 and 2.72 Å and 1 Cs at 2.90 Å", "F2": "1 Sc at 2.02 Å, 2 Tl at 2.72 and 2.92 Å and 1 Cs at 3.09 Å", "F3": "1 Sc at 2.02 Å, 2 Tl at 2.76 and 2.79 Å and 1 Cs at 2.98 Å"}, "shortest_distances_of_other_pairs_Å": {"Tl–Sc": 3.7, "Cs–Tl": 3.92}, "lowest_mixture_of_other_formulas": [{"formula": "Tl3ScF6", "space_group": "C2/c", "share_of_atoms": 0.5, "formation_energy_eV_per_atom": -2.872, "structure_is_from": "our own calculations"}, {"formula": "Cs2TlScF6", "space_group": "Fm-3m", "share_of_atoms": 0.5, "formation_energy_eV_per_atom": -3.342, "structure_is_from": "the Materials Project"}], "energy_above_that_mixture_meV_per_atom": 21}, "structure": {"cell": {"a": 6.143, "b": 7.179, "c": 11.121, "beta": 123.53}, "sites": [["Cs", "2a", 0, 0, 0], ["Tl", "4e", 0.2216, 0.0322, 0.7307], ["Sc", "2d", 0.5, 0, 0.5], ["F", "4e", 0.2053, 0.1379, 0.4944], ["F", "4e", 0.2447, 0.7128, 0.9005], ["F", "4e", 0.3935, 0.1048, 0.3058]], "relaxed_in": "r²SCAN", "before_relaxation": {"source": "a calculated one from the Alexandria database", "space_group": "P2_1/c", "cell": {"a": 6.323, "b": 7.177, "c": 11.318, "beta": 123.39}, "sites": [["Cs", "2a", 0, 0, 0], ["Tl", "4e", 0.2213, 0.032, 0.729], ["Sc", "2d", 0.5, 0, 0.5], ["F", "4e", 0.204, 0.1411, 0.4858], ["F", "4e", 0.2577, 0.7205, 0.9038], ["F", "4e", 0.4046, 0.0982, 0.3062]]}}, "notes_on_the_results": {"notes": ["Through its 6 F, Tl shares edges with 1 Tl and 2 Sc, and corners with 4 Tl (Tl–F–Tl 111 to 120°) and 2 Sc. Through its 6 F, Sc shares edges with 4 Tl, and corners with 4 Tl. That count leaves out Cs.", "No moments survive from a start with parallel spins.", "The band gap is direct, at Γ."]}, "run_times": {"relaxation_and_ground_state": ["The learned potential PET-MAD, first guess at the structure, which DFT may not use (20 atoms): 12 s on 4 vCPUs (Intel Xeon).", "Our DFT code, r²SCAN single point, 2 runs (20 atoms, 24 k-points): 10 s and 27 s (spin-polarised) on 4 vCPUs (Intel Xeon).", "Our DFT code, r²SCAN single point (20 atoms, 96 k-points): 13 s on 16 vCPUs (Intel Xeon).", "Our DFT code, r²SCAN relaxation (20 atoms, 24 k-points, 6 steps): 7 s on 16 vCPUs (AMD EPYC).", "Our DFT code, r²SCAN single point with band energies (20 atoms, 24 k-points, bands at 78 k-points): 11 s on 16 vCPUs (Intel Xeon).", "Our DFT code, r²SCAN single point with band energies (20 atoms, 24 k-points, bands at 5 k-points): 17 s on 4 vCPUs (Intel Xeon).", "Our DFT code, r²SCAN+SOC single point with band energies, 2 runs (20 atoms, 24 k-points): 18 s (bands at 13 k-points) and 23 s (with a search for the band edges over many further k-points) on 16 vCPUs (Intel Xeon).", "Together these used 24 vCPU-minutes."]}}